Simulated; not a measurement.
{"formula": "NbO(PO4)", "space_group": "Pna2_1", "property": "phonon spectrum", "method": {"name": "harmonic phonons by finite displacements in r²SCAN", "program": "The DFT code for the forces and phonopy 4.13 for the dynamical matrices, with our own scripts for the force constants, their interpolation and the sums", "known_error": "In our tests of r²SCAN on insulators without moments, the highest optical frequency at Γ, without any longitudinal shift, was typically 1.3% from the measured one (91 crystals) and the entropy at 298 K 1.2% (62), with nine in ten within about 6 and 4%, but one soft polar mode was 30% too low. Those tests had phonopy's usual interpolation, and not this one, which hasn't been tested against measurement. It's least sure for the softest sound waves, which it can make too stiff or too soft, and so for the displacements, above all in layers, chains or molecules."}, "notes": ["The force constants are from frozen waves at 8 distinct wavevectors, on a superlattice that is at least 10 Å across.", "The LO–TO splitting is from Born charges and ε∞ found by perturbation theory with r²SCAN.", "The optical frequencies at Γ are without the shift of the longitudinal modes.", "The sums over the modes are given whether or not the crystal survives to each temperature, and leave out anharmonicity and thermal expansion.", "An instability between the calculated wavevectors could be missed, as could a weak one to a uniform strain.", "The Debye temperature is that of a Debye spectrum with the same mean frequency, and can lie far from the usual one, which rests on the sound waves.", "Wavevectors q are in the reciprocal axes of the conventional cell.", "The remaining notes are on the crystal's structure and ground state.", "The gap in r²SCAN is typically 20 to 30% too narrow, by our tests."], "structure": {"cell": {"a": 11.329, "b": 6.703, "c": 5.35}, "sites": [["Nb", "4a", 0.0624, 0.1676, 0], ["P", "4a", 0.154, 0.4716, 0.4895], ["O", "4a", 0.005, 0.017, 0.2723], ["O", "4a", 0.082, 0.6652, 0.5008], ["O", "4a", 0.1221, 0.3363, 0.7078], ["O", "4a", 0.1329, 0.3696, 0.2394], ["O", "4a", 0.2147, 0.0272, 0.0063]], "relaxed_in": "r²SCAN", "starting_structure": "a calculated one from the Materials Project"}, "values": {"has_imaginary_modes": false, "highest_frequency_cm-1": 1236, "optical_frequencies_at_gamma_cm-1": [48, 62, 74, 78, 79, 97, 122, 130, 141, 144, 146, 150, 155, 177, 179, 193, 193, 205, 216, 217, 218, 225, 238, 245, 248, 263, 282, 283, 289, 294, 294, 295, 304, 315, 316, 334, 354, 362, 364, 366, 369, 378, 388, 406, 417, 417, 426, 431, 433, 521, 526, 574, 579, 583, 587, 590, 590, 592, 597, 599, 607, 614, 618, 765, 788, 970, 971, 981, 999, 1004, 1023, 1026, 1026, 1029, 1085, 1093, 1099, 1117, 1160, 1183, 1219], "highest_longitudinal_frequency_at_gamma_cm-1": 1234, "frequencies_at_zone_boundary_cm-1": {"q = (1/2, 0, 0)": [39, 39, 56, 56, 74, 74, 90, 90, 106, 106, 123, 123, 142, 142, 156, 156, 180, 180, 187, 187, 205, 205, 218, 218, 236, 236, 249, 249, 267, 267, 285, 285, 298, 298, 312, 312, 320, 320, 353, 353, 366, 366, 372, 372, 408, 408, 417, 417, 424, 424, 438, 438, 523, 523, 580, 580, 584, 584, 587, 587, 596, 596, 601, 601, 619, 619, 794, 794, 975, 975, 1002, 1002, 1024, 1024, 1028, 1028, 1088, 1088, 1108, 1108, 1157, 1157, 1220, 1220], "q = (1/2, 1/2, 0)": [42, 42, 56, 56, 72, 72, 108, 108, 111, 111, 128, 128, 128, 128, 158, 158, 175, 175, 210, 210, 210, 210, 226, 226, 237, 237, 259, 259, 273, 273, 279, 279, 281, 281, 294, 294, 323, 323, 340, 340, 371, 371, 387, 387, 402, 402, 412, 412, 426, 426, 427, 427, 523, 523, 579, 579, 585, 585, 588, 588, 592, 592, 606, 606, 621, 621, 832, 832, 978, 978, 990, 990, 1024, 1024, 1028, 1028, 1089, 1089, 1092, 1092, 1134, 1134, 1234, 1234], "q = (0, 1/2, 0)": [47, 47, 64, 64, 77, 77, 90, 90, 114, 114, 122, 122, 133, 133, 157, 157, 183, 183, 187, 187, 208, 208, 238, 238, 250, 250, 257, 257, 263, 263, 269, 269, 277, 277, 296, 296, 328, 328, 362, 362, 368, 368, 383, 383, 401, 401, 415, 415, 423, 423, 429, 429, 522, 522, 570, 570, 587, 587, 591, 591, 592, 592, 605, 605, 623, 623, 835, 835, 971, 971, 992, 992, 1024, 1024, 1028, 1028, 1089, 1089, 1096, 1096, 1132, 1132, 1234, 1234], "q = (0, 1/2, 1/2)": [62, 62, 79, 79, 90, 90, 104, 104, 134, 134, 144, 144, 181, 181, 190, 190, 203, 203, 219, 219, 221, 221, 226, 226, 236, 236, 256, 256, 271, 271, 283, 283, 296, 296, 308, 308, 322, 322, 326, 326, 348, 348, 370, 370, 401, 401, 404, 404, 412, 412, 417, 417, 575, 575, 582, 582, 588, 588, 594, 594, 613, 613, 619, 619, 702, 702, 714, 714, 971, 971, 994, 994, 1008, 1008, 1011, 1011, 1092, 1092, 1093, 1093, 1194, 1194, 1196, 1196], "q = (1/2, 0, 1/2)": [66, 66, 66, 66, 109, 109, 109, 109, 148, 148, 148, 148, 177, 177, 177, 177, 203, 203, 203, 203, 236, 236, 236, 236, 261, 261, 261, 261, 276, 276, 276, 276, 297, 297, 297, 297, 320, 320, 320, 320, 362, 362, 362, 362, 400, 400, 400, 400, 425, 425, 425, 425, 581, 581, 581, 581, 597, 597, 597, 597, 610, 610, 610, 610, 718, 718, 718, 718, 983, 983, 983, 983, 1009, 1009, 1009, 1009, 1094, 1094, 1094, 1094, 1199, 1199, 1199, 1199], "q = (0, 0, 1/2)": [71, 71, 79, 79, 104, 104, 118, 118, 144, 144, 156, 156, 162, 162, 177, 177, 195, 195, 208, 208, 235, 235, 235, 235, 248, 248, 262, 262, 283, 283, 287, 287, 293, 293, 303, 303, 309, 309, 338, 338, 354, 354, 359, 359, 391, 391, 405, 405, 426, 426, 428, 428, 577, 577, 583, 583, 596, 596, 599, 599, 608, 608, 612, 612, 701, 701, 737, 737, 970, 970, 997, 997, 1004, 1004, 1010, 1010, 1092, 1092, 1095, 1095, 1196, 1196, 1201, 1201], "q = (1/2, 1/2, 1/2)": [84, 84, 84, 84, 94, 94, 100, 100, 134, 134, 142, 142, 167, 167, 180, 180, 202, 202, 208, 208, 228, 228, 233, 233, 253, 253, 265, 265, 270, 270, 274, 274, 302, 302, 311, 311, 316, 316, 322, 322, 357, 357, 361, 361, 401, 401, 402, 402, 413, 413, 416, 416, 574, 574, 575, 575, 601, 601, 601, 601, 611, 611, 612, 612, 706, 706, 710, 710, 982, 982, 982, 982, 1009, 1009, 1011, 1011, 1092, 1092, 1093, 1093, 1195, 1195, 1195, 1195]}, "dispersion_cm-1": {"(ζ, 0, 0)": {"ζ = 0": [0, 0, 0, 48, 62, 74, 78, 79, 97, 122, 130, 141, 144, 146, 150, 155, 177, 179, 193, 193, 205, 217, 218, 221, 225, 238, 245, 248, 263, 282, 283, 291, 294, 295, 304, 314, 316, 334, 354, 362, 363, 366, 369, 378, 388, 406, 414, 417, 425, 431, 433, 446, 521, 526, 574, 580, 583, 587, 590, 590, 592, 598, 599, 607, 614, 619, 788, 800, 970, 981, 999, 1004, 1023, 1026, 1026, 1029, 1085, 1093, 1099, 1117, 1151, 1160, 1219, 1221], "ζ = 1/4*": [25, 25, 49, 50, 69, 76, 79, 88, 92, 120, 122, 128, 144, 149, 151, 162, 175, 178, 184, 198, 204, 212, 217, 227, 229, 237, 244, 246, 257, 275, 290, 293, 299, 299, 303, 314, 318, 323, 356, 358, 364, 365, 372, 375, 397, 410, 412, 417, 425, 428, 434, 443, 521, 525, 575, 582, 584, 586, 587, 591, 594, 595, 597, 609, 614, 620, 790, 798, 972, 979, 1000, 1004, 1024, 1025, 1027, 1029, 1086, 1091, 1102, 1114, 1153, 1160, 1219, 1221], "ζ = 1/2": [39, 39, 56, 56, 74, 74, 90, 90, 106, 106, 123, 123, 142, 142, 156, 156, 180, 180, 187, 187, 205, 205, 218, 218, 236, 236, 249, 249, 267, 267, 285, 285, 298, 298, 312, 312, 320, 320, 353, 353, 366, 366, 372, 372, 408, 408, 417, 417, 424, 424, 438, 438, 523, 523, 580, 580, 584, 584, 587, 587, 596, 596, 601, 601, 619, 619, 794, 794, 975, 975, 1002, 1002, 1024, 1024, 1028, 1028, 1088, 1088, 1108, 1108, 1157, 1157, 1220, 1220]}, "(0, ζ, 0)": {"ζ = 0": [0, 0, 0, 48, 62, 74, 78, 79, 97, 122, 130, 142, 144, 146, 150, 155, 177, 179, 193, 198, 205, 216, 217, 218, 229, 238, 245, 263, 277, 282, 289, 294, 294, 295, 304, 315, 315, 334, 346, 362, 364, 365, 369, 378, 388, 405, 411, 417, 417, 426, 433, 433, 521, 526, 574, 579, 583, 590, 590, 592, 592, 597, 600, 607, 614, 618, 765, 884, 970, 971, 999, 1004, 1023, 1026, 1026, 1029, 1077, 1085, 1093, 1104, 1117, 1183, 1219, 1234], "ζ = 1/4*": [25, 43, 46, 53, 55, 74, 98, 98, 116, 119, 120, 124, 126, 150, 153, 158, 170, 177, 186, 199, 205, 219, 225, 227, 242, 244, 246, 253, 276, 281, 283, 284, 288, 293, 296, 315, 317, 323, 329, 361, 365, 374, 382, 391, 393, 406, 410, 417, 419, 424, 427, 432, 521, 525, 569, 576, 584, 590, 590, 591, 594, 595, 598, 606, 622, 623, 791, 869, 968, 973, 994, 996, 1024, 1026, 1026, 1028, 1085, 1088, 1094, 1102, 1119, 1160, 1225, 1236], "ζ = 1/2": [47, 47, 64, 64, 77, 77, 90, 90, 114, 114, 122, 122, 133, 133, 157, 157, 183, 183, 187, 187, 208, 208, 238, 238, 250, 250, 257, 257, 263, 263, 269, 269, 277, 277, 296, 296, 328, 328, 362, 362, 368, 368, 383, 383, 401, 401, 415, 415, 423, 423, 429, 429, 522, 522, 570, 570, 587, 587, 591, 591, 592, 592, 605, 605, 623, 623, 835, 835, 971, 971, 992, 992, 1024, 1024, 1028, 1028, 1089, 1089, 1096, 1096, 1132, 1132, 1234, 1234]}, "(0, 0, ζ)": {"ζ = 0": [0, 0, 0, 48, 62, 74, 78, 80, 97, 122, 130, 141, 144, 146, 155, 177, 179, 193, 193, 198, 216, 217, 218, 225, 237, 245, 248, 263, 282, 283, 289, 294, 294, 294, 302, 315, 316, 334, 352, 354, 362, 364, 366, 372, 378, 388, 406, 417, 417, 426, 431, 433, 521, 572, 579, 582, 587, 590, 590, 592, 597, 599, 607, 614, 618, 715, 765, 788, 970, 971, 981, 999, 1004, 1026, 1026, 1029, 1085, 1093, 1099, 1117, 1160, 1183, 1191, 1219], "ζ = 1/4*": [49, 50, 64, 74, 87, 102, 115, 116, 119, 129, 132, 153, 161, 162, 164, 165, 199, 205, 215, 216, 220, 225, 228, 240, 242, 245, 252, 258, 272, 275, 283, 285, 294, 295, 298, 307, 313, 322, 328, 341, 363, 363, 366, 373, 380, 401, 406, 407, 416, 422, 428, 440, 568, 575, 576, 578, 590, 594, 595, 600, 604, 607, 613, 616, 616, 719, 759, 761, 970, 971, 982, 999, 1005, 1013, 1021, 1022, 1086, 1092, 1099, 1110, 1182, 1188, 1195, 1207], "ζ = 1/2": [71, 71, 79, 79, 104, 104, 118, 118, 144, 144, 156, 156, 162, 162, 177, 177, 195, 195, 208, 208, 235, 235, 235, 235, 248, 248, 262, 262, 283, 283, 287, 287, 293, 293, 303, 303, 309, 309, 338, 338, 354, 354, 359, 359, 391, 391, 405, 405, 426, 426, 428, 428, 577, 577, 583, 583, 596, 596, 599, 599, 608, 608, 612, 612, 701, 701, 737, 737, 970, 970, 997, 997, 1004, 1004, 1010, 1010, 1092, 1092, 1095, 1095, 1196, 1196, 1201, 1201]}}, "density_of_states": {"bin_width_cm-1": 100, "percent_of_modes": [7, 14, 20, 13, 8, 10, 6, 2, 1, 5, 8, 4, 2]}, "mean_frequency_cm-1": 476, "mean_frequency_by_element_cm-1": {"Nb": 262, "P": 653, "O": 483}, "debye_temperature_of_the_mean_frequency_K": 913, "widest_gap_cm-1": 83, "branch_groups": [{"branches": 52, "range_cm-1": [0, 446], "kinetic_energy_percent": {"O": 72, "Nb": 21}}, {"branches": 16, "range_cm-1": [521, 884], "kinetic_energy_percent": {"O": 65, "P": 30}}, {"branches": 8, "range_cm-1": [967, 1029], "kinetic_energy_percent": {"O": 64, "P": 36}}, {"branches": 8, "range_cm-1": [1077, 1236], "kinetic_energy_percent": {"O": 85, "P": 14}}], "zero_point_energy_meV_per_atom": 88.5, "vibrational_free_energy_meV_per_atom": {"50 K": 88, "100 K": 87, "200 K": 79, "298 K": 65, "600 K": -11, "1000 K": -163}, "vibrational_entropy_J_per_K_mol_atoms": {"50 K": 1.2, "100 K": 4.3, "200 K": 11.0, "298 K": 16.9, "600 K": 30.5, "1000 K": 42.1}, "isochoric_heat_capacity_J_per_K_mol_atoms": {"50 K": 2.5, "100 K": 6.7, "200 K": 12.9, "298 K": 16.6, "600 K": 21.7, "1000 K": 23.6}, "isochoric_specific_heat_at_298_K_J_per_g_K": 0.57, "mean_on_site_force_constant_N_per_m": {"Nb": 521, "P": 983, "O": 329}, "rms_displacement_along_one_axis_at_298_K_Å": {"Nb": 0.067, "P": 0.067, "O": 0.115}, "rms_displacement_along_one_axis_at_0_K_Å": {"Nb": 0.033, "P": 0.038, "O": 0.063}, "rms_displacement_by_axis_at_298_K_Å": {"Nb": {"a": 0.066, "b": 0.066, "c": 0.068}, "P": {"a": 0.063, "b": 0.069, "c": 0.069}, "O": {"a": 0.114, "b": 0.115, "c": 0.115}}}, "ground_state": {"method": "r²SCAN", "program": "dft", "energy_above_hull_meV_per_atom": 0, "magnetic_order": "none"}, "notes_on_the_results": {"notes": ["For the interpolation, each force constant, apart from the dipoles' part, which is summed by Ewald's method, is shared among its pair's periodic images, with weights that fall as the seventh power of their distance, and the shares are then adjusted to meet Born and Huang's conditions of rotational invariance and zero stress. That leaves the modes at the superlattice's own wavevectors as they were calculated.", "The zone's boundary is listed only where a wave doubles the cell. The softest mode there has 53% of its kinetic energy on O, 33% on Nb and 15% on P. O moves furthest.", "The dispersion's lines are in the reciprocal axes of the conventional cell, and run from Γ up to the wave that doubles the primitive cell. A point with * is interpolated, which is least sure for the lowest branches, and can make a real mode imaginary, or an imaginary one real. At ζ = 0 the longitudinal modes have their shift for that direction."]}, "run_times": {"this_property": ["r²SCAN single point (28 atoms, 48 k-points): 49 s on 4 vCPUs (AMD EPYC).", "r²SCAN single point, 189 runs: from 12 s (28 atoms, 48 k-points) to 94 s (56 atoms, 24 k-points) on 16 vCPUs, summing to 91 min.", "r²SCAN DFPT permittivity and Born charges with their ground state (28 atoms, 40 k-points, further k-points of its own for the field's response): 68 s on 16 vCPUs (AMD EPYC).", "phonopy, phonon spectrum and thermal properties from given force constants (28 atoms): 7 s on 4 vCPUs (AMD EPYC).", "phonopy, phonon spectrum and thermal properties from given force constants (28 atoms): 51 s on 1 vCPU (Intel Xeon).", "phonopy, phonon density of states from given force constants (28 atoms): 8 s on 1 vCPU (Intel Xeon).", "phonopy, phonon dispersion from given force constants (28 atoms): 1 s on 1 vCPU (Intel Xeon).", "Together these used 25 vCPU-hours."]}}